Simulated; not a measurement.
{"title": "The resistivity that dilute Te adds to Ta", "method": "Plane-wave PAW DFT in our DFT code, at 570 eV with a Fermi–Dirac smearing of 0.1 eV. In a small cell of 64 sites, r²SCAN relaxed each defect from one or more shaken starts with no symmetry, and the lowest end was searched for lower electronic and magnetic states in each functional but LAK, which is run without spin, and only where r²SCAN finds no moment. A moment that gains under 0.01 eV is dropped. That form, and up to two within 0.2 eV of it, were then relaxed with their symmetry held in a large cell of 216 sites at the crystal's own lattice, which chose between them. The resistivity is that of a lone defect in the infinite metal, to all orders in the large cell's self-consistent potential (on 4×4×4 k-points), and is averaged over its equivalent sites and orientations. One at.% is one defect for each 100 of the crystal's atoms. PBEsol, RPBE and LAK take the same structure, scaled to their own volume of the crystal. It's the cold, dilute limit, with no phonons, clusters or Kondo effect, and with no spin–orbit coupling unless that is named.", "our tests": "In our r²SCAN tests on about ten symmetric defects in six good metals, a denser mesh or a smearing of 0.04 eV changed the resistivity by at most 2%, and a cell of half the size by at most 4% (or 5% for one very weak scatterer). On 28 impurities' places, about twice as many fresh starts of the same kinds found nothing lower by more than about 0.01 eV, but other kinds of start often did. The functionals' spread is no bound on the error. Where H, B, C, N, O, F, P, S, Cl or Ar stands for a host atom, it was also searched from farther off that site. That found a lower form or pair at about one site in five, as their records say. Other guests had that search only in a few roomy hosts. About 600 of the searched sites also had a wider search in VASP, which led to a still lower form or pair at about 4% of them, so some of the rest probably have one too.", "lab check": "This method passed its lab check on elemental metals. The main method differed from the measured residual resistivities of 67 solutes and vacancies, in 12 elemental metals, by 30% on average, where our limit for passing is 35%. The 6 vacancies were off by a factor of 1.6 on average (5 too high), and the 12 solutes in cobalt by a factor of 1.6 on average (11 too low). The worst was a magnetic solute, too low by a factor of 4.9 in r²SCAN, but within a quarter in three other functionals. The main method differed from 6 less certain values, among them Ru's only two, by a factor of 2.3 on average. We found no measurement for Rh, Ir or a compound.", "host": {"formula": "Ta", "structure": "bcc", "space group": "Im-3m (229)", "a, b and c in r²SCAN, Å": [3.305, 3.305, 3.305]}, "defects": [{"defect": "Te on the Ta site", "the added resistivity in the dilute limit, in µΩ·cm per at.%, as a mean over directions": {"r²SCAN": 6.72, "PBEsol": 6.3, "RPBE": 6.73, "LAK": 7.43}, "the methods' range, as % of their mean": 17, "that resistivity from the small cell, in r²SCAN": {"relaxed": 6.51, "with the host's atoms left on their sites": 5.4, "relaxed, with spin–orbit coupling": 6.51}, "the relaxed defect, in r²SCAN": {"nearest atoms' distances from it, Å (and those of their sites in the perfect crystal)": ["8 Ta at 2.93 (2.86)", "6 Ta at 3.32 (3.31)"], "largest move of a host atom, Å": 0.07, "swelling of the crystal at a fixed number of sites, Å³, from the stress": 3.0, "Bader charge, e": -1.05}, "search": {"starts": 1}}], "series": ["The resistivity of Te in place of an atom in conductors for wiring", "The resistivity of foreign atoms on the Ta site of Ta"], "structures, in r²SCAN": {"crystal": {"primitive vectors, Å": [[-1.6527, 1.6527, 1.6527], [1.6527, -1.6527, 1.6527], [1.6527, 1.6527, -1.6527]], "atoms, Å": ["Ta 0 0 0"], "supercell, in primitive vectors": [[6, 0, 0], [0, 6, 0], [0, 0, 6]]}, "Te on the Ta site": {"place in the crystal, Å": [0.0, 0.0, 0.0], "nearest atoms, from there": ["Te 0 0 0", "Ta 1.692 1.692 -1.692", "Ta -1.692 -1.692 1.692", "Ta 1.692 -1.692 1.692", "Ta -1.692 1.692 -1.692", "Ta -1.692 1.692 1.692", "Ta 1.692 1.692 1.692", "Ta 1.692 -1.692 -1.692", "Ta -1.692 -1.692 -1.692", "Ta 3.32 0 0", "Ta -3.32 0 0", "Ta 0 3.32 0", "Ta 0 0 3.32", "Ta 0 -3.32 0", "Ta 0 0 -3.32", "Ta 0 -3.308 3.308", "Ta 0 3.308 -3.308", "Ta -3.308 0 3.308", "Ta 3.308 3.308 0", "Ta 3.308 0 3.308", "Ta -3.308 3.308 0", "Ta 0 3.308 3.308", "Ta 0 -3.308 -3.308", "Ta 3.308 0 -3.308", "Ta 3.308 -3.308 0", "Ta -3.308 0 -3.308", "Ta -3.308 -3.308 0"]}}, "run_times": ["r²SCAN relaxation of the perfect crystal in our DFT code (1 atoms): 8 s on 8 vCPUs (AMD EPYC).", "r²SCAN relaxations from several starts, without symmetry, in our DFT code (64 atoms): 2,550 s on 16 vCPUs (AMD EPYC 9755).", "r²SCAN search for lower electronic states in our DFT code (64 atoms): 2,805 s on 16 vCPUs (Intel Xeon 6975P-C).", "PBEsol stresses of the perfect crystal, for its volume, in our DFT code (1 atoms): 8 s on 8 vCPUs (AMD EPYC).", "PBEsol search for lower electronic states in our DFT code (64 atoms): 1,806 s on 16 vCPUs (AMD EPYC 9755).", "RPBE stresses of the perfect crystal, for its volume, in our DFT code (1 atoms): 8 s on 8 vCPUs (AMD EPYC).", "RPBE search for lower electronic states in our DFT code (64 atoms): 741 s on 16 vCPUs (Intel Xeon 6975P-C).", "r²SCAN relaxation in our DFT code (216 atoms): 570 s on 16 vCPUs (Intel Xeon 6975P-C).", "r²SCAN residual resistivity in our DFT code, in which at least one calculation stopped for want of memory: 655 s on 16 vCPUs (AMD EPYC).", "r²SCAN residual resistivity in our DFT code (216 atoms): 32 s on one H100.", "PBEsol residual resistivity in our DFT code, in which at least one calculation stopped for want of memory: 480 s on 16 vCPUs (Intel Xeon).", "PBEsol residual resistivity in our DFT code (216 atoms): 27 s on one H100.", "RPBE residual resistivity in our DFT code, in which at least one calculation stopped for want of memory: 658 s on 16 vCPUs (Intel Xeon 6975P-C).", "RPBE residual resistivity in our DFT code (216 atoms): 36 s on one H100.", "LAK stresses of the perfect crystal, for its volume, in our DFT code (1 atoms): 8 s on 8 vCPUs (AMD EPYC).", "LAK residual resistivity in our DFT code, in which at least one calculation stopped for want of memory: 311 s on 16 vCPUs (Intel Xeon Platinum 8488C).", "LAK residual resistivity in our DFT code (216 atoms): 42 s on one H100.", "r²SCAN residual resistivity in our DFT code, 2 runs (64 atoms): 127 to 158 s each on 16 vCPUs (Intel Xeon 6975P-C).", "r²SCAN+SOC residual resistivity in our DFT code, in which at least one calculation stopped for want of memory: 1,146 s on 16 vCPUs (AMD EPYC 9755).", "r²SCAN+SOC residual resistivity in our DFT code (64 atoms): 33 s on one H100.", "r²SCAN single point on the perfect supercell in our DFT code, 2 runs (64 to 216 atoms): 75 to 311 s each on 16 vCPUs (Intel Xeon, Intel Xeon 6975P-C).", "PBEsol single point on the perfect supercell in our DFT code (216 atoms): 241 s on 16 vCPUs (Intel Xeon 6975P-C).", "RPBE single point on the perfect supercell in our DFT code (216 atoms): 141 s on 16 vCPUs (AMD EPYC).", "r²SCAN stresses of the perfect crystal, for its volume, in our DFT code (1 atoms): 9 s on 8 vCPUs (AMD EPYC)."]}